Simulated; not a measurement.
{"formula": "Sc10Ga3Te3", "space_group": "P-62m", "property": "relaxed structure and formation energy", "method": {"name": "r²SCAN", "program": "dft", "known_error": "On alloys and other crystals with few anions or none in our tests, it missed measured formation enthalpies by 0.05 eV per atom and volumes by 1.5% on average. Its competing phases and elements may have used any of our builds. Put on one zero, their energies agreed within 0.13 meV per atom in nine of ten, but about one magnetic run in fifty ended in another state."}, "notes": ["A learned potential took the relaxation's first steps, and DFT finished it. No distortion of lower symmetry was looked for, except any that an order of spins or orbitals brings, so the crystal may be unstable against one.", "The values with spin–orbit coupling rest on a further run, with no atom moved and the spins started along c. All the others leave it out.", "The hull is built from a list of measured and predicted phases of these elements, in the same method. Most of those were relaxed by a learned potential and then loosely by DFT, which in a few left the potential's cell as it was.", "In our tests the cohesive energies of 22 transition metals missed by 0.4 eV per atom on average, and a compound carries its elements' errors in proportion.", "The states at the Fermi level are averaged over about 0.1 eV.", "A label such as Sc1 counts that element's sites, in the structure's order.", "The formation energy is relative to hcp Sc (ferromagnetic in r²SCAN, unlike the real metal; the moments lower that metal by about 40 meV per Sc atom), α-Ga and trigonal Te.", "Our list of phases has no other structure of this formula, so none was compared."], "caution": "Some of these results are doubtful; see the notes after them.", "values": {"formation_energy_eV_per_atom": -0.815, "energy_above_hull_meV_per_atom": 25, "cohesive_energy_eV_per_atom": 4.29, "band_gap_eV": 0.0, "states_at_fermi_level_per_eV_per_atom": 0.57, "unenhanced_sommerfeld_coefficient_mJ_per_K2_per_mol_of_atoms": 1.35, "density_g_per_cm3": 4.99, "volume_Å3_per_atom": 21.67, "magnetic_order": "antiferromagnetic", "kind_of_order_is_decided_in_this_method": true, "net_moment_μB_per_formula_unit": 0.0, "formation_energy_with_spin_orbit_eV_per_atom": -0.811, "band_gap_with_spin_orbit_eV": 0.0, "states_at_fermi_level_with_spin_orbit_per_eV_per_atom": 0.57, "dimensions_of_bonding": 3, "is_polar": false, "nearest_neighbours_Å": {"Sc–Ga": 2.79, "Sc–Te": 2.83, "Sc–Sc": 2.84}, "neighbours": {"Sc1": "3 Ga (2 at 2.79 and 1 at 3.07 Å), 2 Te at 3.21 Å and 10 Sc (2 at 3.42, 4 at 3.50 and 4 at 3.55 Å)", "Sc2": "3 Te (2 at 2.83 and 1 at 3.02 Å), 2 Ga at 3.19 Å and 10 Sc (2 at 3.44, 4 at 3.54 and 4 at 3.55 Å)", "Sc3": "8 Sc (2 at 2.84 to 3.06 and 6 at 3.50 to 3.54 Å), 3 Ga at 2.92 Å and 3 Te at 2.96 Å", "Ga": "9 Sc at 2.79 to 3.19 Å and 2 Te at 3.46 Å", "Te": "9 Sc at 2.83 to 3.21 Å and 2 Ga at 3.46 Å"}, "lowest_mixture_of_other_formulas": [{"formula": "Sc6GaTe2", "space_group": "Pnma", "share_of_atoms": 0.469, "formation_energy_eV_per_atom": -0.819, "structure_is_by_analogy": true}, {"formula": "Sc5Ga2Te2", "space_group": "Cmce", "share_of_atoms": 0.375, "formation_energy_eV_per_atom": -0.989, "structure_is_from": "Alexandria"}, {"formula": "Sc2Ga", "space_group": "P6_3/mmc", "share_of_atoms": 0.156, "formation_energy_eV_per_atom": -0.543, "structure_is_by_analogy": true}], "energy_above_that_mixture_meV_per_atom": 25}, "structure": {"cell": {"a": 8.238, "c": 5.899}, "sites": [["Sc", "3f", 0.2395, 0, 0], ["Sc", "3g", 0.7592, 0, 0.5], ["Sc", "4h", "1/3", "2/3", 0.2405], ["Ga", "3f", 0.6126, 0, 0], ["Te", "3g", 0.393, 0, 0.5]], "relaxed_in": "r²SCAN", "before_relaxation": {"source": "a calculated one from the Alexandria database", "space_group": "P-62m", "cell": {"a": 8.256, "c": 5.911}, "sites": [["Sc", "3f", 0.2388, 0, 0], ["Sc", "3g", 0.7603, 0, 0.5], ["Sc", "4h", "1/3", "2/3", 0.2403], ["Ga", "3f", 0.6111, 0, 0], ["Te", "3g", 0.3942, 0, 0.5]]}}, "notes_on_the_results": {"notes": ["Through its 2 Te, Sc1 shares corners with 16 Sc (Sc–Te–Sc 69 to 134°). Through its 3 Te, Sc2 shares edges with 4 Sc, and corners with 16 Sc (Sc–Te–Sc 72 to 143°). Through its 3 Te, Sc3 shares a face with 1 Sc, edges with 3 Sc, and corners with 15 Sc (Sc–Te–Sc 69 to 145°). That count leaves out Ga.", "The relaxed crystal is itself among the listed phases, one from Alexandria.", "DFT often gives a metal weak moments that the real one lacks, so this one's may not be real."]}, "run_times": {"relaxation_and_ground_state": ["The learned potential PET-MAD, first guess at the structure, which DFT may not use (16 atoms): 14 s on 4 vCPUs (AMD EPYC).", "r²SCAN single point, 3 runs (16 atoms): from 24 s (150 k-points, light settings) to 41 s (36 k-points, spin-polarised) on 4 vCPUs (AMD EPYC), summing to 1.7 min.", "r²SCAN single point, 19 runs (spin-polarised): from 15 s (16 atoms, 150 k-points, light settings) to 2.7 min (32 atoms, 75 k-points, light settings) on 16 vCPUs (AMD EPYC), summing to 21 min.", "r²SCAN relaxation (16 atoms, 175 k-points, spin-polarised, 5 steps): 29 s on 16 vCPUs (AMD EPYC).", "r²SCAN single point with band energies (16 atoms, 324 k-points, bands at 96 k-points, spin-polarised): 68 s on 16 vCPUs (AMD EPYC).", "r²SCAN single point with density of states (16 atoms, 80 k-points, 640-point k-mesh for the density of states, spin-polarised): 26 s on 16 vCPUs (AMD EPYC).", "r²SCAN+SOC single point with density of states (16 atoms, 80 k-points, 640-point k-mesh for the density of states): 66 s on 16 vCPUs (AMD EPYC).", "Together these used 6.6 vCPU-hours."]}}